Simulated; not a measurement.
{"formula": "Mg9InAl2", "space_group": "P4/mmm", "property": "optical response and colour of a metal", "method": {"name": "r²SCAN", "program": "dft", "known_error": "In our tests on 21 metals, its reflectance near 633 nm missed the measured one by 4 percentage points in the median, but by 19 to 28 in copper, TiN and AuAl₂, and in an earlier test by 38 in VN."}, "notes": ["The spectrum is that of independent particles, without local fields or spin–orbit coupling. The free electrons' damping isn't calculated, but taken as 0.1 eV. The transitions between bands are smeared by 0.1 eV, and their lifetimes, which would smooth peaks and dips, are left out.", "A reflectance is a flat surface's at normal incidence, and the colour is that of its mirror reflection in daylight. They and ε are means over polarisations. The film is free-standing and has that mean ε, and the sunlight is AM1.5G. The sphere is far smaller than the wavelength, and a value for a range is a mean over photon energy. The dip is the lowest clear local minimum from 390 to 750 nm, and its place is only rough.", "The lowest plasmon is taken as the first energy at which ε₁ rises through zero with an ε₂ under 2, or under 5 if that zero is sharp. The strongest peak of energy loss can lie far higher. Over 8 eV ε₁ often grazes zero, so the plasmon can be many eV wide, and another zero could have counted. Its energy hasn't been tested against measurement."], "values": {"unscreened_plasma_energy_of_free_electrons_eV": 7.56, "least_unscreened_plasma_energy_over_polarisations_eV": 7.25, "polarisation_of_plasmon_and_onset": "none, as they are those of the mean ε", "lowest_plasmon_eV": 11.86, "interband_onset_eV": null, "reflectance_percent": {"450 nm": 85, "550 nm": 84, "633 nm": 82, "650 nm": 82}, "permittivity_at_633_nm": {"ε1": -28, "ε2": 19}, "dip_in_reflectance": {"wavelength_nm": 630, "reflectance_percent": 82}, "interband_ε2": {"0.5 eV": 83, "0.75 eV": 28, "1 eV": 67, "1.25 eV": 64, "1.5 eV": 26, "2 eV": 18, "3 eV": 5.3, "5 eV": 0.93}, "plasmonic_quality_−ε1/ε2_at_633_nm": 1.5, "colour_CIELAB": {"L*": 93, "a*": -1, "b*": -1, "C*": 1}, "sunlight_absorbed_by_an_opaque_piece_percent": 15, "daylight_through_a_10_nm_film_percent": 17, "width_of_hyperbolic_range_eV": 0.0, "absorption_of_a_small_sphere_in_water_um2_per_um3": {"400 to 700 nm": 6.5, "700 to 1350 nm": 1.5}, "mean_interband_ε2_from_800_to_2500_nm": 50}, "structure": {"cell": {"a": 4.388, "c": 13.198}, "sites": [["Mg", "1a", 0, 0, 0], ["Mg", "2e", 0, 0.5, 0.5], ["Mg", "2g", 0, 0, 0.336], ["Mg", "4i", 0, 0.5, 0.173], ["In", "1c", 0.5, 0.5, 0], ["Al", "2h", 0.5, 0.5, 0.3357]], "relaxed_in": "r²SCAN", "starting_structure": "a calculated one from the Alexandria database"}, "ground_state": {"method": "r²SCAN", "program": "dft", "energy_above_hull_meV_per_atom": 17, "magnetic_order": "none"}, "notes_on_the_results": {"notes": ["The free electrons' plasma energy is 7.56 eV (7.7 across c and 7.3 along c). With the transitions between bands, the lowest plasmon lies at 11.86 eV, where the mean ε₁ rises through zero and ε₂, with the free electrons' part, is 0.06.", "Up to 8 eV, the mean ε₂ of the transitions between bands has a local peak of 73 at 1.1 eV. It is already over 1 at 0.3 eV, the lowest energy that is looked at, so no onset is given. A clear window, in which it stays under 1 just above the plasmon, is looked for only where the plasmon lies under 5 eV.", "The absorption of a small sphere of it in water has no strong, clear peak between 0.5 and 5 eV, but rises to 148 μm² per μm³ by 5 eV. The sphere's plasmon needs ε₁ near −3.5 and a small ε₂."]}, "run_times": {"this_property": ["r²SCAN single point with independent-particle optics (12 atoms, 256 k-points, 128-point k-mesh for the optics, 133 bands, k·p interpolation between the k-points): 2.5 min on 4 vCPUs (AMD EPYC)."]}}